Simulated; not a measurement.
{"formula": "MgRhCu4", "space_group": "F-43m", "property": "plasma frequency and Fermi velocity", "method": {"name": "r²SCAN", "program": "The DFT code and BoltzTraP2 26.3.1", "known_error": "In our tests on 28 metals, its plasma frequencies missed the measured ones by 13% in the median and were mostly too high, most of all in the magnets Fe and FeSn, at 1.7 and 2.6 times the measured."}, "notes": ["BoltzTraP2 interpolated the bands from 104 irreducible k-points. The sums over the Fermi surface are at 300 K, without spin–orbit coupling. The plasma frequency is Drude's, unscreened. All electrons are taken to have one mean free path λ, which isn't calculated. Correlations that make electrons heavier are left out."], "structure": {"cell": {"a": 6.762}, "sites": [["Mg", "4a", 0, 0, 0], ["Rh", "4c", 0.25, 0.25, 0.25], ["Cu", "16e", 0.6249, 0.6249, 0.6249]], "relaxed_in": "r²SCAN", "starting_structure": "a calculated one from the Alexandria database"}, "values": {"plasma_frequency_eV": 4.53, "rms_fermi_velocity_1e5_m_per_s": 4.94, "resistivity_times_mean_free_path_1e-16_ohm_m2": 12.2}, "ground_state": {"method": "r²SCAN", "program": "dft", "energy_above_hull_meV_per_atom": 72, "magnetic_order": "none"}, "notes_on_the_results": {"notes": ["On their own k-mesh, these sums have 0.41 states per eV and atom at the Fermi level."]}, "run_times": {"this_property": ["r²SCAN single point with band energies, 3 runs (6 atoms, 8×8×8 k-mesh): from 9 s (bands at 45 k-points) to 31 s (bands at 320 k-points) on 4 vCPUs (AMD EPYC), summing to 52 s.", "BoltzTraP2, band interpolation and Boltzmann transport, 2 runs (6 atoms, 3 bands): 5 s (104 irreducible k-points) and 6 s (45 irreducible k-points) on 4 vCPUs (Intel Xeon).", "Together these used 4.2 vCPU-minutes."]}}